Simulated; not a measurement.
{"formula": "SO3", "space_group": "P2_1/c", "property": "lattice thermal conductivity", "of": {"temperature_K": 600}, "method": {"name": "the phonons' Boltzmann equation with three-phonon, four-phonon and isotope scattering, and wave-like tunnelling between branches, on forces from r²SCAN+rVV10", "program": "The DFT code, phono3py 4.13 and FourPhonon 1.3, with our own scripts for the force constants", "known_error": "In our tests near 300 K, some in PBEsol, crystals that were too anharmonic for this method or had imaginary modes came out at 0.3 to 4 times the measured value."}, "notes": ["Wavevectors q are in the reciprocal axes of the conventional cell.", "The remaining notes are on the crystal's structure and ground state.", "The gap in r²SCAN+rVV10 is typically 20 to 30% too narrow, by our tests."], "caution": "Some of these results are doubtful; see the notes after them.", "structure": {"cell": {"a": 6.062, "b": 4.03, "c": 8.85, "beta": 109.95}, "sites": [["S", "4e", 0.1807, 0.024, 0.295], ["O", "4e", 0.0029, 0.2268, 0.6645], ["O", "4e", 0.2868, 0.1961, 0.4403], ["O", "4e", 0.2977, 0.6472, 0.7059]], "relaxed_in": "r²SCAN+rVV10", "starting_structure": "a measured one from the Crystallography Open Database"}, "values": {"conductivity_W_per_m_K": null}, "ground_state": {"method": "r²SCAN+rVV10", "program": "dft", "energy_above_hull_meV_per_atom": 0, "magnetic_order": "none"}, "notes_on_the_results": {"notes": ["The conductivity isn't settled, since the calculation gives its phonons a mean width of 9.0% of their frequencies, which is too wide for the method, whose limit is 8%. That width may be the method's error, since the crystal has stiff bonds, with phonons up to 1527 cm⁻¹, and where such bonds swing, as in a molecular ion, this method can overstate four-phonon scattering. Without four-phonon scattering, whose calculated rates are unsure once they are so high, the mean width would be 2.9%. The fitted force constants give no imaginary phonon.", "Much of the heat would pass by tunnelling between modes, which this method overestimates in a crystal of weakly bound layers, chains or molecules. The solution itself came to 1.44 W/(m K), as a mean over directions. That and the figures below may be far off, and count as no values. In our tests, crystals that were too anharmonic mostly came out at 0.4 to 0.9 times their measured conductivities, but CuI at 4 times. The force constants were fitted to the forces in 86 randomly displaced supercells, with Born charges found by perturbation theory with r²SCAN.", "By direction, the solution came to 0.74 W/(m K) along a, 2.78 along b and 0.78 along c. The lowest isn't settled, since much of it is tunnelling between modes, which this method overestimates across weakly bound layers or chains. The middle principal value, 0.79, may be too high, since 57% of it is tunnelling between modes, which this method overestimates across weakly bound chains or molecules.", "The heat capacity is 2.72 MJ/(m³ K). In displacements as large as classical thermal motion's, the cubic forces are 18% of the harmonic ones. The strongest bonds set that figure, which says little of a loosely held atom. Over all the modes, most of which carry little heat, the phonons' widths are on average 9.0% of their frequencies, and would be 2.9% without four-phonon scattering. Four-phonon collisions make 39% of the scattering of those that carry the heat.", "Half of the heat is carried by phonons below 354 cm⁻¹, and nine tenths below 696, in a spectrum that reaches 1527 and whose widest gap runs from 849 to 1210. Half is carried by free paths of over 1.4 nm, in modes that hold 6.4% of the heat capacity. Half is carried by phonons that are faster than 2.4 km/s, and half by those that live longer than 0.51 ps. These medians follow whichever modes still carry the heat, so more scattering can raise them.", "By frequency, in steps of 100 cm⁻¹ from zero, the shares of the heat are 36, 3, 3, 13, 17, 8, 9 and 8%, with 2% above 800. By branch, counted from the lowest at each wavevector, the first 6 carry 9, 9, 12, 2, 2 and 2%, and the other 42 together 65%.", "These are the 8 modes with the largest shares of the heat on this mesh of 385 wavevectors, each with its number of equivalent wavevectors, its frequency, speed and lifetime, and their joint share: branch 3 at q = (0, 1/11, 1/5), ×4, 42 cm⁻¹, 4.3 km/s, 4.2 ps, 2.7%; branch 3 at q = (0, 1/11, 0), ×2, 38 cm⁻¹, 4.7 km/s, 5.1 ps, 2.2%; branch 3 at q = (1/7, 1/11, 0), ×4, 44 cm⁻¹, 3.8 km/s, 3.4 ps, 1.7%; branch 26 at q = (0, 1/11, 1/5), ×4, 501 cm⁻¹, 11 km/s, 0.50 ps, 1.5%; branch 26 at q = (1/7, 1/11, 0), ×4, 483 cm⁻¹, 8.0 km/s, 0.59 ps, 0.9%; branch 3 at q = (1/7, 1/11, −1/5), ×4, 46 cm⁻¹, 3.7 km/s, 1.7 ps, 0.8%; branch 26 at q = (1/7, 1/11, −1/5), ×4, 486 cm⁻¹, 9.7 km/s, 0.37 ps, 0.8%; branch 2 at q = (1/7, 1/11, 0), ×4, 27 cm⁻¹, 2.3 km/s, 4.1 ps, 0.8%. The modes nearest Γ also stand for the longer waves that the mesh misses, so their shares, and those of the lowest frequencies, depend on the mesh. The four-phonon rates are sampled at random, so the lifetime and share of a mode that is scattered mostly that way can be far off.", "It would be 74% higher without four-phonon scattering, the same with one isotope of each element, and 2% lower by relaxation times, which treat every collision as resisting the flow. Tunnelling between modes gives 32% of it, or 0.46 W/(m K), which is left out of the shares of the heat above. Tunnelling isn't calculated again for any figure in grains, with one isotope or without four-phonon scattering. Our own correction for the longest sound waves, which phono3py's mesh samples poorly, gives 4% of the conductivity. In grains of 100 nm, whose walls scatter every phonon, it is 1.40 W/(m K), or 97% as much.", "At 600 K its phonons are strongly damped. Heat then also shifts their frequencies, which is left out, and can change the value by a third or more. The widths and the four-phonon share may be too high, and the conductivity too low, since the crystal has stiff bonds, with phonons up to 1527 cm⁻¹, and where such bonds swing, as in a molecular ion, this method can overstate four-phonon scattering.", "A separate calculation of its harmonic spectrum, by frozen waves, found no imaginary mode at its own wavevectors.", "The remaining notes are on the crystal's structure and ground state.", "Its volume ends 8% smaller than in the measured structure from which it began. The calculation leaves out thermal and zero-point expansion."]}, "run_times": {"this_property": ["Drawing of randomly displaced supercells: 3 s on 4 vCPUs (AMD EPYC).", "r²SCAN+rVV10 single point, 76 runs: from 10 s (48 atoms, 2×2×2 k-mesh) to 51 s (80 atoms, 6 k-points) on 16 vCPUs, summing to 38 min.", "r²SCAN+rVV10 single point, 14 runs: from 24 s (48 atoms, 4 k-points) to 52 s (64 atoms, 3 k-points) on 4 vCPUs (AMD EPYC), summing to 10 min.", "r²SCAN DFPT permittivity and Born charges with their ground state (16 atoms, 50 k-points): 77 s on 16 vCPUs (AMD EPYC).", "phono3py and FourPhonon, phonon Boltzmann transport with three-phonon scattering and randomly sampled four-phonon processes, after a fit of force constants to given forces (16 atoms, 385 three-phonon q-points): 4.5 min on 16 vCPUs (AMD EPYC).", "Together these used 12 vCPU-hours."]}}